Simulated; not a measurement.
{"material": "Ta₂AlC on α-Ga₂O₃(0001)", "family": "contacts to zinc oxide and gallium oxide", "design": {"semiconductor": "alpha-Ga2O3", "face": "(0001)", "contact": "Ta2AlC"}, "name": "Ta₂AlC on α-Ga₂O₃(0001)", "semiconductor": "alpha-Ga2O3", "semiconductor_face": "(0001)", "contact": "Ta2AlC", "contact_structure": "MAX phase", "contact_space_group": "P6_3/mmc", "spin": "none, so any magnetic order is left out", "terminating_element": null, "segregated_element": null, "method": "Periodic cells of alternating semiconductor and contact, each with two interfaces and its own orientation of the contact, which takes the strain. The learned potential PET-MAD chose each cell's endings and arrangement. Our DFT code then relaxed all but the semiconductor's middle in r²SCAN (PAW, 480 eV). A barrier joins r²SCAN's Fermi level to the bulk's HSE06 band edges through the electrostatic potential in that middle, with spin–orbit coupling in the valence edge. It and the interface energy are means of the cell's two interfaces. The interface energy is against the bulk semiconductor and the strained contact, whose strain energy is the learned potential's, at the chemical potentials given, which are in the middle of any range that is left free, and against the pure element for any added atoms. That with no reservoir has each cell at the potentials that favour it least, of those that the two crystals allow. A relaxation has settled once its forces are under 0.12 eV/Å and the next step promises under 0.03 eV, or once they are under 0.35 eV/Å and two steps have gained under 0.03 eV.", "check_against_measurements": {"summary": "This method failed its comparison with measurements on such contacts. Against published electron barriers of 28 contacts on ZnO and β-Ga₂O₃, it was 0.57 eV off (root mean square), and 0.28 eV too low on average. The difference between two contacts was 0.75 eV off, which is worse than the 0.25 eV of predicting none, as it makes barriers vary with the metal far more than measured ones do. Compounds and interface energies are unchecked. That comparison came before the search was made to favour stoichiometric faces, and a rerun of most of its cases was still worse than predicting none. The calculated gaps of ZnO and β-Ga₂O₃ are only 2.50 and 4.19 eV, against a measured 3.35 (as quoted in Allen's thesis, University of Canterbury, 2008) and 4.88 (as quoted by Mock et al., Physical Review B 96, 245205, 2017), so hole barriers are probably too low. So these values are this method's, and aren't known to be a real contact's.", "properties": {}}, "notes": ["every interface is clean and at 0 K; the search lets the outer 3 to 4 Å of each crystal mix, which for a reactive metal can take up most or all of the contact, as that may be only 11 Å thick", "the search is short and can miss the lowest arrangement, and the barriers have no image lowering or band bending", "the k-mesh is shifted to leave out the zone's centre, so states at a band's very edge aren't sampled; a negative barrier means that the Fermi level lies in the band, and its size is rough", "VASP supplied the band edges' small steps from the k-mesh to the true extrema, and the spin–orbit shift", "in choosing the cells, any more or less O than a stoichiometric face has was priced at whichever end of the semiconductor's range of chemical potentials favours it least"], "caution": "Some of these results are doubtful; see the notes after them.", "electron_barrier_eV": -0.45, "hole_barrier_eV": 5.07, "hse06_band_gap_eV": 4.62, "interface_energy_J_per_m2": -2.83, "interface_energy_with_no_reservoir_J_per_m2": 1.39, "values_are": "means over the cells", "cells_without_a_result": 0, "barrier_standard_error_eV": 0.27, "barrier_standard_error_is": "from the 0.27 eV by which such a contact's cells usually scatter", "chemical_potentials_against_the_elements_eV": {"Ga": -2.59, "O": -1.72, "Ta": -0.41, "Al": -0.83, "C": -0.83}, "cells": [{"contact_face": "(0001)", "contact_strains_percent": [6.1, 6.1], "area_angstrom2": 64.5, "formula": "C21Al28Ga54O94Ta42", "electron_barrier_eV": -0.45, "hole_barrier_eV": 5.07, "interface_energy_J_per_m2": -2.83, "rough_electron_barriers_at_the_semiconductors_upper_and_lower_faces_from_the_field_in_its_middle_eV": [-0.4, -0.5], "k_mesh": [4, 4, 1], "largest_force_eV_per_angstrom": 0.096, "relaxation_settled": true, "thickest_mixed_layer_angstrom": 1.8, "contact_atoms": 91, "contact_atoms_over_3.6_angstrom_from_the_semiconductors": 61, "structure_from_the_learned_potential": {"lattice_angstrom": [[0.0, 8.633, 0.0], [-7.476, -4.317, 0.0], [0.703, 0.816, 43.332]], "species": ["C", "C", "C", "C", "C", "C", "C", "Ta", "Ta", "Ta", "Ta", "Ta", "Ta", "Ta", "O", "Al", "Al", "Al", "O", "Al", "Al", "Al", "Al", "O", "O", "O", "O", "O", "O", "O", "O", "O", "Ga", "Ga", "Ga", "Ga", "Ga", "Ga", "O", "O", "O", "O", "O", "O", "O", "O", "O", "Ga", "Ga", "Ga", "Ga", "Ga", "Ga", "O", "O", "O", "O", "O", "O", "O", "O", "O", "Ga", "Ga", "Ga", "Ga", "Ga", "Ga", "O", "O", "O", "O", "O", "O", "O", "O", "O", "Ga", "Ga", "Ga", "Ga", "Ga", "Ga", "O", "O", "O", "O", "O", "O", "O", "O", "O", "Ga", "Ga", "Ga", "Ga", "Ga", "Ga", "O", "O", "O", "O", "O", "O", "O", "O", "O", "Ga", "Ga", "Ga", "Ga", "Ga", "Ga", "O", "O", "O", "O", "O", "O", "O", "O", "O", "Ga", "Ga", "Ga", "Ga", "Ga", "Ga", "O", "O", "O", "O", "O", "O", "O", "O", "O", "Ga", "Ga", "Ga", "Ga", "Ga", "Ga", "O", "O", "O", "O", "O", "O", "O", "O", "O", "Ga", "Ga", "Ga", "Ga", "Ga", "Ga", "O", "O", "O", "O", "O", "O", "O", "O", "O", "Al", "Al", "Al", "Al", "Al", "Al", "Al", "O", "O", "Ta", "Ta", "Ta", "Ta", "Ta", "Ta", "Ta", "C", "C", "C", "C", "C", "C", "C", "Ta", "Ta", "Ta", "Ta", "Ta", "Ta", "Ta", "Al", "Al", "Al", "Al", "Al", "Al", "Al", "Ta", "Ta", "Ta", "Ta", "Ta", "Ta", "Ta", "C", "C", "C", "C", "C", "C", "C", "Ta", "Ta", "Ta", "Ta", "Ta", "Ta", "Ta", "Al", "Al", "Al", "Al", "Al", "Al", "Al", "Ta", "Ta", "Ta", "Ta", "Ta", "Ta", "Ta"], "cartesian_positions_angstrom": [[-2.852, 2.495, -16.237], [-0.728, 4.91, -16.234], [-3.883, 5.543, -16.236], [-1.793, -0.598, -16.223], [-7.09, -2.462, -16.225], [-6.054, 3.06, -16.224], [-4.981, -0.0, -16.2], [-2.488, 4.313, -15.09], [-1.402, 1.245, -15.093], [-0.37, 6.794, -15.089], [-5.686, 4.912, -15.092], [-3.546, -1.229, -15.036], [-6.765, -0.629, -15.038], [-4.633, 1.86, -15.036], [-7.471, 4.316, -13.91], [-5.548, -1.858, -12.919], [-6.311, 1.425, -12.917], [-3.085, 0.437, -12.919], [-2.49, 4.32, -12.907], [-3.985, 3.227, -12.656], [-0.797, 3.571, -12.654], [-2.69, 6.158, -12.653], [-7.473, 4.318, -12.13], [-3.8, 1.619, -11.722], [-6.975, 0.215, -11.715], [-4.17, -1.836, -11.713], [-1.712, 0.135, -11.659], [-6.733, 2.765, -11.656], [-6.501, -2.895, -11.657], [-1.272, 2.79, -11.126], [-1.777, 6.135, -11.125], [-4.423, 4.023, -11.125], [-2.402, 1.459, -10.394], [-0.06, 5.823, -10.391], [-5.011, 5.667, -10.392], [-0.078, 2.899, -9.706], [-4.924, 2.936, -9.706], [-2.471, 7.113, -9.706], [-3.277, 0.07, -9.225], [-5.775, -1.514, -9.22], [-5.896, 1.443, -9.221], [-3.192, 2.711, -8.988], [-0.749, 4.511, -8.988], [-3.53, 5.727, -8.987], [-0.969, 1.388, -8.969], [-0.715, 7.099, -8.968], [-5.789, 4.462, -8.968], [-4.983, 0.001, -8.248], [-2.492, 4.317, -8.126], [-7.476, -4.316, -8.078], [-0.029, 5.763, -7.513], [-4.977, 5.727, -7.515], [-2.47, 1.46, -7.514], [-4.238, 1.304, -6.841], [-4.227, -1.298, -6.842], [-6.486, -0.007, -6.84], [-1.705, 3.025, -6.766], [-4.004, 4.28, -6.765], [-1.767, 5.644, -6.764], [-6.704, 2.992, -6.759], [-6.716, -2.985, -6.758], [-1.532, -0.007, -6.759], [0.017, 2.89, -5.888], [-2.512, -1.43, -5.888], [-4.982, 2.856, -5.889], [-4.985, -0.001, -5.343], [-7.477, -4.317, -5.258], [-2.492, 4.316, -5.286], [-3.254, -0.119, -4.54], [-0.763, 1.574, -4.518], [-3.466, 2.861, -4.531], [-5.731, 4.19, -4.518], [-3.265, 5.888, -4.531], [-5.952, -1.44, -4.54], [-0.744, 4.199, -4.53], [-5.747, 1.558, -4.539], [-0.982, 7.185, -4.518], [-2.492, 1.439, -3.657], [-4.984, -2.878, -3.657], [0.0, 5.755, -3.657], [0.0, 2.878, -3.064], [-2.492, -1.439, -3.064], [-4.984, 2.878, -3.064], [-6.72, 0.128, -2.24], [-1.736, 2.75, -2.24], [-6.498, -2.878, -2.24], [-1.736, 0.128, -2.24], [-4.228, -1.567, -2.24], [-1.513, 5.755, -2.24], [-4.228, 4.445, -2.24], [-6.72, 2.75, -2.24], [-4.005, 1.439, -2.24], [-4.984, 0.0, -1.417], [-7.476, -4.316, -1.417], [-2.492, 4.316, -1.417], [-2.492, 1.439, -0.823], [-4.984, 5.755, -0.823], [-7.476, 1.439, -0.823], [-0.757, 1.311, 0.0], [-5.741, -1.311, 0.0], [-0.979, 4.316, 0.0], [-3.249, 5.627, 0.0], [-0.757, 7.322, 0.0], [-3.471, 0.0, 0.0], [-5.741, 1.311, 0.0], [-3.249, 3.006, 0.0], [-5.963, 4.316, 0.0], [0.0, 2.878, 0.823], [-2.492, -1.439, 0.823], [-4.984, 2.878, 0.823], [-4.984, 0.0, 1.417], [-7.476, -4.316, 1.417], [-2.492, 4.316, 1.417], [-4.228, 1.567, 2.24], [-6.72, -0.128, 2.24], [-4.005, -1.439, 2.24], [-6.72, -2.75, 2.24], [-1.736, -0.128, 2.24], [-6.498, 2.878, 2.24], [-1.736, 5.884, 2.24], [-4.228, 4.188, 2.24], [-1.513, 2.878, 2.24], [-2.492, 1.439, 3.064], [-4.984, -2.878, 3.064], [0.0, 5.755, 3.064], [0.0, 2.878, 3.657], [-2.492, -1.439, 3.657], [-4.984, 2.878, 3.657], [-5.752, -1.552, 4.508], [-3.224, 0.123, 4.513], [-5.972, 1.447, 4.567], [-0.758, 7.053, 4.567], [-5.748, 4.428, 4.509], [-0.983, 1.462, 4.514], [-3.265, 2.732, 4.512], [-0.744, 4.45, 4.567], [-3.451, 5.758, 4.508], [-4.96, 0.002, 5.276], [-7.489, -4.297, 5.278], [-2.502, 4.295, 5.275], [-2.489, 1.439, 5.906], [-4.984, -2.876, 5.856], [-0.001, 5.755, 5.981], [-4.013, 4.355, 6.699], [-4.256, -1.337, 6.703], [-6.679, -3.02, 6.709], [-4.243, 1.255, 6.732], [-1.458, 0.012, 6.734], [-1.772, 3.048, 6.734], [-6.556, 0.002, 6.955], [-6.692, 2.955, 6.956], [-1.705, 5.676, 6.957], [-4.919, 2.863, 7.477], [-2.512, -1.377, 7.488], [-0.042, 2.828, 7.49], [-2.595, 4.298, 8.135], [-4.92, -0.079, 8.137], [-7.442, -4.222, 8.142], [-3.692, 2.961, 8.855], [-3.217, -0.359, 8.862], [-0.58, 1.71, 8.863], [-5.753, -1.36, 9.369], [-3.29, 5.653, 9.374], [-5.932, 4.326, 9.392], [-0.855, 7.622, 9.465], [-1.21, 4.083, 9.472], [-5.426, 1.231, 9.478], [-4.988, 5.751, 10.122], [-2.358, -0.402, 10.405], [-4.158, 2.248, 10.403], [-0.972, 2.48, 10.405], [-6.934, 3.343, 10.63], [-1.956, 5.275, 10.627], [-6.072, -0.018, 10.632], [-2.496, 1.441, 10.662], [-7.47, 1.443, 11.244], [-1.41, 6.957, 12.785], [-4.631, -1.021, 12.778], [-0.332, 3.932, 12.785], [-6.768, -3.511, 12.778], [-3.542, 4.518, 12.778], [-5.72, 2.06, 12.79], [-2.491, 1.432, 12.833], [-3.184, 6.359, 13.916], [-6.406, -1.631, 13.914], [-5.351, 3.892, 13.917], [-2.117, 3.281, 13.935], [-1.074, 0.19, 13.938], [-4.273, 0.83, 13.941], [-7.474, 1.436, 14.023], [-4.982, 5.751, 15.052], [-6.032, 0.199, 15.121], [-0.696, 2.042, 15.102], [-2.862, -0.421, 15.107], [-7.126, 3.302, 15.122], [-1.791, 5.119, 15.12], [-3.91, 2.687, 15.106], [-6.724, -3.471, 17.236], [-0.351, 3.869, 17.235], [-2.487, 1.435, 17.237], [-4.628, -1.086, 17.235], [-1.452, 6.986, 17.236], [-3.602, 4.542, 17.236], [-5.675, 2.072, 17.235], [-4.986, 5.748, 19.394], [-6.052, 0.197, 19.353], [-0.711, 2.05, 19.367], [-2.851, -0.42, 19.361], [-7.124, 3.288, 19.355], [-1.786, 5.129, 19.358], [-3.916, 2.671, 19.362], [-6.411, -1.644, 20.53], [-7.479, 1.432, 20.511], [-2.134, 3.287, 20.524], [-4.274, 0.817, 20.513], [-1.068, 0.196, 20.519], [-3.197, 6.362, 20.532], [-5.343, 3.895, 20.528], [-6.77, -3.503, 21.685], [-0.355, 3.902, 21.684], [-2.495, 1.433, 21.671], [-4.627, -1.028, 21.68], [-1.422, 6.983, 21.681], [-3.56, 4.511, 21.692], [-5.701, 2.046, 21.669], [-4.998, 5.761, 23.815], [-6.039, 0.202, 23.816], [-0.729, 2.038, 23.814], [-2.855, -0.396, 23.816], [-7.115, 3.275, 23.814], [-1.779, 5.138, 23.815], [-3.94, 2.64, 23.815], [-6.771, -3.5, 25.94], [-0.346, 3.896, 25.947], [-2.51, 1.449, 25.971], [-4.617, -1.031, 25.967], [-1.432, 7.001, 25.953], [-3.579, 4.506, 25.945], [-5.712, 2.035, 25.972]]}, "structure_relaxed_in_r2scan": {"lattice_angstrom": [[0.0, 8.633, 0.0], [-7.476, -4.317, 0.0], [0.701, 0.819, 43.354]], "species": ["C", "C", "C", "C", "C", "C", "C", "Ta", "Ta", "Ta", "Ta", "Ta", "Ta", "Ta", "O", "Al", "Al", "Al", "O", "Al", "Al", "Al", "Al", "O", "O", "O", "O", "O", "O", "O", "O", "O", "Ga", "Ga", "Ga", "Ga", "Ga", "Ga", "O", "O", "O", "O", "O", "O", "O", "O", "O", "Ga", "Ga", "Ga", "Ga", "Ga", "Ga", "O", "O", "O", "O", "O", "O", "O", "O", "O", "Ga", "Ga", "Ga", "Ga", "Ga", "Ga", "O", "O", "O", "O", "O", "O", "O", "O", "O", "Ga", "Ga", "Ga", "Ga", "Ga", "Ga", "O", "O", "O", "O", "O", "O", "O", "O", "O", "Ga", "Ga", "Ga", "Ga", "Ga", "Ga", "O", "O", "O", "O", "O", "O", "O", "O", "O", "Ga", "Ga", "Ga", "Ga", "Ga", "Ga", "O", "O", "O", "O", "O", "O", "O", "O", "O", "Ga", "Ga", "Ga", "Ga", "Ga", "Ga", "O", "O", "O", "O", "O", "O", "O", "O", "O", "Ga", "Ga", "Ga", "Ga", "Ga", "Ga", "O", "O", "O", "O", "O", "O", "O", "O", "O", "Ga", "Ga", "Ga", "Ga", "Ga", "Ga", "O", "O", "O", "O", "O", "O", "O", "O", "O", "Al", "Al", "Al", "Al", "Al", "Al", "Al", "O", "O", "Ta", "Ta", "Ta", "Ta", "Ta", "Ta", "Ta", "C", "C", "C", "C", "C", "C", "C", "Ta", "Ta", "Ta", "Ta", "Ta", "Ta", "Ta", "Al", "Al", "Al", "Al", "Al", "Al", "Al", "Ta", "Ta", "Ta", "Ta", "Ta", "Ta", "Ta", "C", "C", "C", "C", "C", "C", "C", "Ta", "Ta", "Ta", "Ta", "Ta", "Ta", "Ta", "Al", "Al", "Al", "Al", "Al", "Al", "Al", "Ta", "Ta", "Ta", "Ta", "Ta", "Ta", "Ta"], "cartesian_positions_angstrom": [[-2.835, 2.5, -16.206], [-0.745, 4.909, -16.203], [-3.889, 5.528, -16.209], [-1.793, -0.604, -16.185], [-7.086, -2.456, -16.191], [-6.061, 3.059, -16.199], [-4.979, -0.007, -16.17], [-2.499, 4.308, -15.037], [-1.393, 1.226, -15.096], [-0.348, 6.78, -15.098], [-5.71, 4.894, -15.082], [-3.552, -1.265, -15.03], [-6.787, -0.618, -15.018], [-4.609, 1.874, -15.011], [-7.485, 4.317, -13.866], [-5.518, -1.81, -12.876], [-6.287, 1.365, -12.874], [-3.176, 0.458, -12.872], [-2.49, 4.31, -12.882], [-3.967, 3.165, -12.647], [-0.754, 3.623, -12.649], [-2.758, 6.162, -12.65], [-7.482, 4.317, -12.103], [-3.822, 1.606, -11.537], [-6.953, 0.214, -11.55], [-4.185, -1.814, -11.561], [-1.721, 0.13, -11.602], [-6.732, 2.772, -11.595], [-6.512, -2.898, -11.595], [-1.274, 2.826, -11.119], [-1.809, 6.118, -11.12], [-4.391, 4.015, -11.118], [-2.345, 1.479, -10.373], [-0.106, 5.862, -10.374], [-5.024, 5.613, -10.374], [-0.026, 2.945, -9.777], [-4.91, 2.867, -9.78], [-2.532, 7.138, -9.774], [-3.254, 0.086, -9.124], [-5.772, -1.539, -9.127], [-5.922, 1.456, -9.123], [-3.2, 2.714, -8.946], [-0.747, 4.504, -8.948], [-3.525, 5.736, -8.949], [-0.937, 1.424, -8.954], [-0.762, 7.11, -8.954], [-5.772, 4.418, -8.953], [-4.983, 0.002, -8.233], [-2.491, 4.318, -8.141], [-7.474, -4.315, -8.099], [-0.021, 5.761, -7.531], [-4.976, 5.733, -7.531], [-2.474, 1.457, -7.53], [-4.23, 1.3, -6.788], [-4.234, -1.301, -6.79], [-6.485, 0.002, -6.789], [-1.717, 3.018, -6.729], [-4.003, 4.296, -6.729], [-1.753, 5.638, -6.73], [-6.718, 2.994, -6.73], [-6.708, -2.997, -6.73], [-1.524, 0.005, -6.731], [0.014, 2.888, -5.898], [-2.507, -1.432, -5.899], [-4.982, 2.861, -5.899], [-4.984, 0.0, -5.344], [-7.476, -4.316, -5.278], [-2.492, 4.317, -5.3], [-3.254, -0.125, -4.507], [-0.756, 1.571, -4.488], [-3.47, 2.869, -4.497], [-5.738, 4.186, -4.488], [-3.256, 5.888, -4.497], [-5.958, -1.436, -4.507], [-0.75, 4.193, -4.497], [-5.741, 1.562, -4.507], [-0.982, 7.193, -4.488], [-2.492, 1.439, -3.657], [-4.984, -2.878, -3.657], [0.0, 5.755, -3.657], [0.0, 2.878, -3.064], [-2.492, -1.439, -3.064], [-4.984, 2.878, -3.064], [-6.72, 0.128, -2.24], [-1.736, 2.75, -2.24], [-6.498, -2.878, -2.24], [-1.736, 0.128, -2.24], [-4.228, -1.567, -2.24], [-1.513, 5.755, -2.24], [-4.228, 4.445, -2.24], [-6.72, 2.75, -2.24], [-4.005, 1.439, -2.24], [-4.984, 0.0, -1.417], [-7.476, -4.316, -1.417], [-2.492, 4.316, -1.417], [-2.492, 1.439, -0.823], [-4.984, 5.755, -0.823], [-7.476, 1.439, -0.823], [-0.757, 1.311, 0.0], [-5.741, -1.311, 0.0], [-0.979, 4.316, 0.0], [-3.249, 5.627, 0.0], [-0.757, 7.322, 0.0], [-3.471, 0.0, 0.0], [-5.741, 1.311, 0.0], [-3.249, 3.006, 0.0], [-5.963, 4.316, 0.0], [0.0, 2.878, 0.823], [-2.492, -1.439, 0.823], [-4.984, 2.878, 0.823], [-4.984, 0.0, 1.417], [-7.476, -4.316, 1.417], [-2.492, 4.316, 1.417], [-4.228, 1.567, 2.24], [-6.72, -0.128, 2.24], [-4.005, -1.439, 2.24], [-6.72, -2.75, 2.24], [-1.736, -0.128, 2.24], [-6.498, 2.878, 2.24], [-1.736, 5.884, 2.24], [-4.228, 4.188, 2.24], [-1.513, 2.878, 2.24], [-2.492, 1.439, 3.064], [-4.984, -2.878, 3.064], [0.0, 5.755, 3.064], [0.0, 2.878, 3.657], [-2.492, -1.439, 3.657], [-4.984, 2.878, 3.657], [-5.742, -1.552, 4.483], [-3.231, 0.126, 4.481], [-5.971, 1.438, 4.52], [-0.749, 7.054, 4.517], [-5.753, 4.437, 4.481], [-0.981, 1.45, 4.484], [-3.255, 2.735, 4.479], [-0.748, 4.452, 4.516], [-3.458, 5.75, 4.476], [-4.96, 0.002, 5.285], [-7.487, -4.305, 5.288], [-2.497, 4.297, 5.276], [-2.481, 1.43, 5.924], [-4.979, -2.873, 5.868], [0.002, 5.757, 5.959], [-4.03, 4.325, 6.671], [-4.218, -1.34, 6.692], [-6.688, -2.985, 6.693], [-4.245, 1.278, 6.694], [-1.468, -0.013, 6.705], [-1.744, 3.041, 6.698], [-6.53, 0.004, 6.867], [-6.694, 2.977, 6.863], [-1.713, 5.658, 6.851], [-4.964, 2.853, 7.532], [-2.48, -1.436, 7.592], [-0.012, 2.878, 7.555], [-2.602, 4.264, 8.091], [-4.873, -0.068, 8.112], [-7.463, -4.179, 8.113], [-3.68, 2.946, 8.84], [-3.184, -0.289, 8.85], [-0.623, 1.726, 8.852], [-5.768, -1.334, 9.267], [-3.255, 5.71, 9.198], [-5.936, 4.327, 9.297], [-0.846, 7.571, 9.317], [-1.174, 4.129, 9.344], [-5.475, 1.27, 9.336], [-4.959, 5.76, 10.05], [-2.299, -0.381, 10.402], [-4.185, 2.222, 10.399], [-1.025, 2.548, 10.392], [-6.934, 3.262, 10.551], [-1.915, 5.327, 10.555], [-6.14, 0.042, 10.562], [-2.506, 1.459, 10.632], [-7.457, 1.428, 11.126], [-1.449, 7.007, 12.748], [-4.653, -0.981, 12.77], [-0.366, 3.888, 12.765], [-6.814, -3.525, 12.791], [-3.536, 4.52, 12.76], [-5.719, 2.055, 12.764], [-2.509, 1.423, 12.78], [-3.207, 6.367, 13.866], [-6.427, -1.645, 13.882], [-5.358, 3.884, 13.863], [-2.146, 3.258, 13.915], [-1.112, 0.211, 13.933], [-4.278, 0.836, 13.932], [-7.505, 1.437, 13.95], [-5.004, 5.743, 15.043], [-6.074, 0.177, 15.085], [-0.729, 2.046, 15.105], [-2.878, -0.441, 15.1], [-7.142, 3.28, 15.088], [-1.813, 5.121, 15.082], [-3.944, 2.676, 15.094], [-6.746, -3.485, 17.239], [-0.372, 3.916, 17.235], [-2.513, 1.43, 17.237], [-4.65, -1.073, 17.238], [-1.443, 6.98, 17.232], [-3.606, 4.546, 17.236], [-5.723, 2.051, 17.232], [-4.998, 5.735, 19.398], [-6.068, 0.183, 19.369], [-0.729, 2.04, 19.37], [-2.862, -0.431, 19.37], [-7.138, 3.271, 19.37], [-1.802, 5.122, 19.373], [-3.938, 2.656, 19.371], [-6.424, -1.65, 20.548], [-7.488, 1.431, 20.533], [-2.148, 3.283, 20.537], [-4.283, 0.816, 20.531], [-1.079, 0.2, 20.534], [-3.212, 6.362, 20.547], [-5.353, 3.896, 20.547], [-6.776, -3.495, 21.71], [-0.359, 3.914, 21.703], [-2.498, 1.446, 21.7], [-4.63, -1.017, 21.703], [-1.432, 6.996, 21.705], [-3.561, 4.52, 21.715], [-5.702, 2.056, 21.698], [-4.989, 5.754, 23.833], [-6.043, 0.204, 23.839], [-0.732, 2.047, 23.836], [-2.849, -0.406, 23.848], [-7.12, 3.251, 23.837], [-1.782, 5.139, 23.845], [-3.935, 2.634, 23.845], [-6.772, -3.49, 25.962], [-0.354, 3.91, 25.983], [-2.498, 1.458, 26.007], [-4.628, -1.029, 26.004], [-1.422, 7.01, 25.989], [-3.586, 4.516, 25.978], [-5.701, 2.049, 26.009]]}}], "notes_on_the_results": {"notes": ["in cell 1 one or more of the contact's atoms have at least four O neighbours, as in their oxide, which the mixed layer's thickness can miss; the barrier is that of this reacted interface", "in cell 1 the two interfaces together hold much more O than the semiconductor's formula gives, as the search could add and remove atoms; a real contact with less O to draw on could have another barrier", "at electron barriers under 0.27 eV the Fermi level is inside r²SCAN's own conduction band, whose electrons may hold the barrier up", "in its cell the two crystals have mixed, so the interface isn't abrupt: the barrier there is that of the mixed layer found, and not of the contact's own crystal and face, and the interface energy includes the heat of that reaction, as far as this thin cell and short search let it go", "the search could add or remove atoms at the chemical potentials given, as if from a reservoir, and the interface energy includes what that gained; had the two crystals been their only source, with pure elements left over, the same cells would give 1.39 J/m², or less if those elements reacted in turn"]}, "run_times": ["structure search with the learned potential PET-MAD, 2 runs (196 to 239 atoms): 867 to 1,058 s each on 16 vCPUs (Intel Xeon).", "r²SCAN relaxation in our DFT code (239 atoms): 699 s on 16 vCPUs (Intel Xeon).", "r²SCAN single point in our DFT code (239 atoms): 1,160 s on 60 vCPUs (Intel Xeon)."]}